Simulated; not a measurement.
{"formula": "KPuSnF6", "space_group": "P3", "property": "orbital make-up of the electronic states", "method": {"name": "r²SCAN+U (U = 1 eV on Pu), with Löwdin's projections of the states", "program": "dft", "known_error": "We haven't tested it with a U on an f shell, and without a U another choice of orbitals often changes a share by 10 to 60% of itself, and typically moves a centre by 0.1 eV, or by 0.3 for an early metal's d and 0.7 for a metal's p."}, "notes": ["The DFT code projects the states on free atoms' orbitals, made orthogonal by Löwdin's method, and our own script averages over energy, so counts and shares are approximate.", "A shell's centre is the mean energy of the middle 80% of its filled states, over all its element's atoms, and its marks are the means around their 10% and 90% points. Its count includes its share of the bonds, so a formally empty shell has one too.", "What a shell has below the lowest energy that is counted, as in the 2s bands of N, O and F, is left out, so its count can be short.", "Energies are from the valence-band top, and states are counted down to −12 eV, or −17 for K 3p and Sn 5s. A shell may have gaps between its marks, so its centre is a mean and needn't be a level. Weight in a distant band can pull a mark far out, and the centre too.", "The U lowers the filled states of the shell that it acts on and raises the empty ones, so these figures depend on its size.", "In reality the 5f states of Pu are much changed by spin–orbit coupling and by correlation, which are left out, so their figures are only a rough guide.", "The shares of the highest filled and the lowest empty state are means over any states that are degenerate with them. Those within 0.3 eV can differ, since a flatter band nearby can outweigh that state.", "The rest of the states lies in shells that aren't named, such as most elements' outer s, or in no orbital, as between the atoms. Most metals' empty p shells aren't projected on, so their neighbours' counts and shares take in part of that weight.", "The d shell of Pu is wide enough to take in part of the neighbours' states, so its weight in the filled states can be too high.", "These states are calculated without spin–orbit coupling, which would split Sn 5p.", "The remaining notes are on the crystal's structure and ground state.", "r²SCAN+U can choose the wrong magnetic order, or give one to a crystal that really has none."], "caution": "The crystal's structure or ground state is in some doubt; see the notes after the results.", "structure": {"cell": {"a": 6.512, "c": 3.78}, "sites": [["K", "1a", 0, 0, 0], ["Pu", "1b", "1/3", "2/3", 0.4292], ["Sn", "1c", "2/3", "1/3", 0.7878], ["F", "3d", 0.1041, 0.6764, 0.9202], ["F", "3d", 0.3729, 0.0666, 0.4512]], "relaxed_in": "r²SCAN+U (U = 1 eV on Pu)", "starting_structure": "a calculated one from the Alexandria database"}, "values": {"filled_shells": {"K 3p": {"electrons_per_atom": 6.0, "centre_eV": -13.44, "lower_mark_eV": -13.6, "upper_mark_eV": -13.4}, "Pu 6d": {"electrons_per_atom": 0.9, "centre_eV": -6.25, "lower_mark_eV": -7.2, "upper_mark_eV": -4.9}, "Pu 5f": {"electrons_per_atom": 5.1, "centre_eV": -0.95, "lower_mark_eV": -3.0, "upper_mark_eV": 0.0}, "Sn 5s": {"electrons_per_atom": 1.7, "centre_eV": -4.78, "lower_mark_eV": -8.4, "upper_mark_eV": -1.9}, "Sn 5p": {"electrons_per_atom": 0.8, "centre_eV": -5.75, "lower_mark_eV": -6.8, "upper_mark_eV": -2.1}, "F 2p": {"electrons_per_atom": 5.6, "centre_eV": -5.45, "lower_mark_eV": -6.7, "upper_mark_eV": -4.5}}, "shares_within_0.3_eV_of_the_valence_band_top_percent": {"Pu 5f": 95, "F 2p": 3, "Pu 6d": 1, "the rest": 1}, "shares_within_0.3_eV_of_the_conduction_band_bottom_percent": {"Pu 5f": 95, "F 2p": 3, "Pu 6d": 2, "the rest": 1}, "shares_of_the_highest_filled_state_percent": {"Pu 5f": 94, "F 2p": 4, "Pu 6d": 1, "the rest": 1}, "shares_of_the_lowest_empty_state_percent": {"Pu 5f": 95, "F 2p": 2, "Pu 6d": 1, "the rest": 1}}, "ground_state": {"method": "r²SCAN+U", "program": "dft", "energy_above_hull_meV_per_atom": 62, "magnetic_order": "antiferromagnetic"}, "notes_on_the_results": {"notes": ["The highest energy at which K 3p holds most of the states is −13.36 eV, and the next band begins 4.85 eV above that.", "The remaining notes are on the crystal's structure and ground state.", "The ground state's moments on plutonium are the spins alone, without the orbital moments that spin–orbit coupling brings. The real moments on plutonium, and their order, may be quite different, or they may vanish.", "The electrons with a U may settle in several states, and this is the lowest that a search found in this cell."]}, "run_times": {"this_property": ["r²SCAN+U single point with density of states (18 atoms, 80 k-points, 891-point k-mesh for the density of states, spin-polarised): 6.1 min on 16 vCPUs (Intel Xeon)."]}}